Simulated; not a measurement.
{"formula": "RhPd9Cu2", "space_group": "P4/mmm", "property": "magnetic ground state among collinear orders", "method": {"name": "r²SCAN", "program": "dft", "known_error": "On metals with no moment on V to Ni or in an f shell in our tests, it told rightly whether a magnet has a net moment or is an antiferromagnet in 4 of 7, gave moments to 7 of 18 that have no magnetic order, and made weak magnets' moments several times too large. Its competing phases and elements may have used any of our builds. Put on one zero, their energies agreed within 0.13 meV per atom in nine of ten, but about one magnetic run in fifty ended in another state."}, "notes": ["The moments are spins alone, and a site's is that within a sphere whose radius is about 0.4 of its atom's shortest bond.", "A label such as Pd1 counts that element's sites, in the structure's order.", "r²SCAN can give a metal moments that are too large, or that the real one lacks, and can choose the wrong order."], "caution": "Some of these results are doubtful; see the notes after them.", "structure": {"cell": {"a": 3.857, "c": 11.586}, "sites": [["Rh", "1a", 0, 0, 0], ["Pd", "1c", 0.5, 0.5, 0], ["Pd", "2e", 0, 0.5, 0.5], ["Pd", "2h", 0.5, 0.5, 0.3347], ["Pd", "4i", 0, 0.5, 0.1698], ["Cu", "2g", 0, 0, 0.3359]], "relaxed_in": "r²SCAN", "starting_structure": "a calculated one from the Alexandria database"}, "values": {"magnetic_order": "ferromagnetic", "kind_of_order_is_decided_in_this_method": true, "net_moment_μB_per_formula_unit": 3.89, "magnetisation_T": 0.26, "site_moments_μB": {"Rh": 1.19, "Pd1": 0.35, "Pd2": 0.24, "Pd3": 0.27, "Pd4": 0.36}, "spin_polarisation_at_fermi_level_percent": -35, "list_of_orders": [{"order": "parallel spins", "energy_meV_per_magnetic_atom": 0}, {"order": "spins opposed in none of the Rh–Rh pairs at 3.86 Å and all at 11.56 Å", "energy_meV_per_magnetic_atom": 10.5}, {"order": "spins opposed in 1/4 of the Rh–Rh pairs at 3.86 Å and none at 11.56 Å", "energy_meV_per_magnetic_atom": 83}, {"order": "spins opposed in half of the Rh–Rh pairs at 3.86 Å and all at 11.56 Å (0.9 μB on Rh)", "energy_meV_per_magnetic_atom": 119}, {"order": "spins opposed in all of the Rh–Rh pairs at 3.86 Å and none at 11.56 Å (0.8 μB on Rh)", "energy_meV_per_magnetic_atom": 132}]}, "ground_state": {"method": "r²SCAN", "program": "dft", "energy_above_hull_meV_per_atom": 29}, "notes_on_the_results": {"notes": ["By their coarse meshes of k-points, the list's energies can be several meV off.", "The polarisation is averaged over about 0.1 eV, and is negative since it favours the minority spin.", "This is the lowest state found from nine collinear starts. The list's distances and energies, per Rh, are from rougher runs with fewer k-points, on the structure relaxed from parallel spins. With the full k-points, and relaxed only where that promised a gain, the best other state lies 13.1 meV per Rh higher. The list leaves out further states, from +124 up.", "The ground state leaves out spin–orbit coupling, which is strong on Rh, and can change or remove the moments, and with them the order and any gap."]}}